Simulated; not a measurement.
{"formula": "LaS2", "space_group": "Pnma", "property": "self-trapping of a carrier as a small polaron", "of": {"carrier": "electron"}, "method": {"name": "r²SCAN supercell at one k-point, searched from several distortions in PBEsol, with the carrier's self-interaction avoided by taking its energy from an orbital of the distorted, neutral cell and its forces from a run with a twentieth of it", "program": "VASP 6.6.1, with our DFT code for the permittivities", "known_error": "In 34 cases in oxides and halides, of which only three were free holes, it agreed with measurement on whether a carrier traps itself."}, "caution": "Some of these results are doubtful; see the notes after them.", "values": {"trapping_energy_eV": 0.0}, "structure": {"cell": {"a": 8.185, "b": 16.42, "c": 4.165}, "sites": [["La", "8d", 0.1301, 0.1116, 0.2161], ["S", "4c", 0.0995, 0.25, 0.6591], ["S", "4c", 0.3939, 0.25, 0.1432], ["S", "8d", 0.1255, 0.5672, 0.2378]], "relaxed_in": "r²SCAN", "starting_structure": "a calculated one from the Materials Project"}, "ground_state": {"method": "r²SCAN", "program": "our DFT code", "energy_above_hull_meV_per_atom": 0, "magnetic_order": "none"}, "notes_on_the_results": {"notes": ["The supercell has 96 atoms, and its images lie 11.7 Å apart. In that cell, at one mean-value k-point, away from Γ, VASP relaxed two starting distortions with PBEsol, in which none bound the electron, and then the likeliest of them with r²SCAN. In r²SCAN, at that k-point, the undistorted cell's lowest empty orbital is 93% on La and 7% on S, counting only what lies within spheres about the atoms, which would miss much of it if it is s-like.", "No self-trapped electron was found. From the likeliest starting structure it spread too far to count as localised in both functionals, even when the forces that it exerts on the atoms were artificially increased. So the trapping energy is given as 0. A large polaron, wider than the cell, isn't ruled out.", "A starting distortion around a single atom was calculated for La, and for no other element. Much of the conduction-band bottom lies on La, whose 4f levels r²SCAN puts too low, so the result is less certain than usual.", "The remaining notes are on the crystal's structure and ground state.", "The crystal's relaxation began in space group Pna2_1 with 24 atoms in the primitive cell, and ended within 0.03 Å of the higher symmetry of space group Pnma.", "At its size, the gap in r²SCAN is typically 20 to 40% too narrow, by our tests, and can be under half the real one."]}, "run_times": {"this_property": ["Our DFT code, r²SCAN single point (24 atoms, 16 k-points): 20 s on 4 vCPUs (AMD EPYC).", "Our DFT code, r²SCAN DFPT Γ-point phonons, permittivity and Born charges with their ground state (24 atoms, 40 k-points, further k-points of its own for the field's response): 2.6 min on 16 vCPUs (AMD EPYC)."]}}